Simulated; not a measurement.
{"formula": "Y4NiAu3", "space_group": "Pmm2", "property": "relaxed structure and formation energy", "method": {"name": "r²SCAN", "program": "our DFT code", "known_error": "On alloys and other crystals with few anions or none in our tests, it missed measured formation enthalpies by 0.05 eV per atom and volumes by 1.5% on average. Its competing phases and elements may have used any of our builds. Put on one zero, their energies agreed within 0.13 meV per atom in nine of ten, but about one magnetic run in fifty ended in another state."}, "notes": ["A learned potential took the relaxation's first steps, and DFT finished it. No distortion of lower symmetry was looked for, except any that an order of spins or orbitals brings, so the crystal may be unstable against one.", "The values with spin–orbit coupling rest on a further run, with no atom moved. All the others leave it out. In our tests on six compounds, our DFT code and VASP differed by 0.01 eV per atom on average in the coupling's effect on the formation energy.", "The hull is built from a list of measured and predicted phases of these elements, in the same method. Most of those were relaxed by a learned potential and then loosely by DFT, which in a few left the potential's cell as it was.", "In our tests the cohesive energies of 22 transition metals missed by 0.4 eV per atom on average, and a compound carries its elements' errors in proportion.", "The states at the Fermi level are averaged over about 0.1 eV.", "A label such as Y1 counts that element's sites, in the structure's order.", "The formation energy is relative to hcp Y (ferromagnetic in r²SCAN, unlike the real metal; the moments lower that metal by about 40 meV per Y atom), ferromagnetic fcc Ni and fcc Au.", "Our list of phases has no other structure of this formula, so none was compared."], "values": {"formation_energy_eV_per_atom": -0.798, "energy_above_hull_meV_per_atom": 13, "cohesive_energy_eV_per_atom": 4.72, "band_gap_eV": 0.0, "states_at_fermi_level_per_eV_per_atom": 0.63, "unenhanced_sommerfeld_coefficient_mJ_per_K2_per_mol_of_atoms": 1.48, "density_g_per_cm3": 9.1, "volume_Å3_per_atom": 22.93, "magnetic_order": "none", "formation_energy_with_spin_orbit_eV_per_atom": -0.83, "band_gap_with_spin_orbit_eV": 0.0, "states_at_fermi_level_with_spin_orbit_per_eV_per_atom": 0.63, "dimensions_of_bonding": 3, "is_polar": true, "nearest_neighbours_Å": {"Ni–Au": 2.83, "Y–Ni": 2.87, "Y–Au": 2.94}, "neighbours": {"Y1": "1 Ni at 2.87 Å and 6 Au (4 at 3.04 and 2 at 3.17 Å)", "Y2": "7 Au (1 at 3.00, 4 at 3.02 and 2 at 3.08 Å)", "Y3": "2 Ni at 2.89 Å, 5 Au (4 at 3.01 and 1 at 3.03 Å) and 2 Y at 3.61 Å", "Y4": "3 Au (1 at 2.94 and 2 at 2.95 Å), 4 Ni at 3.02 Å and 2 Y at 3.61 Å", "Ni": "2 Au at 2.83 Å and 7 Y (1 at 2.87, 2 at 2.89 and 4 at 3.02 Å)", "Au1": "2 Ni at 2.83 Å and 7 Y (2 at 2.95, 1 at 3.00 and 4 at 3.01 Å)", "Au2 and Au3": "2 Au at 2.96 Å and 7 Y at 2.94 to 3.17 Å"}, "shortest_distances_of_other_pairs_Å": {"Ni–Ni": 3.76}, "lowest_mixture_of_other_formulas": [{"formula": "YAu", "space_group": "Cmcm", "share_of_atoms": 0.75, "formation_energy_eV_per_atom": -0.957, "structure_is_from": "the Materials Project"}, {"formula": "YNi", "space_group": "Pnma", "share_of_atoms": 0.25, "formation_energy_eV_per_atom": -0.374, "structure_is_from": "the Materials Project"}], "energy_above_that_mixture_meV_per_atom": 13}, "structure": {"cell": {"a": 3.764, "b": 4.58, "c": 10.643}, "sites": [["Y", "1a", 0, 0, 0], ["Y", "1b", 0, 0.5, 0.2926], ["Y", "1c", 0.5, 0, 0.5242], ["Y", "1d", 0.5, 0.5, 0.7869], ["Ni", "1a", 0, 0, 0.7304], ["Au", "1b", 0, 0.5, 0.574], ["Au", "1c", 0.5, 0, 0.2399], ["Au", "1d", 0.5, 0.5, 0.0635]], "relaxed_in": "r²SCAN", "before_relaxation": {"source": "a calculated one from the Alexandria database", "space_group": "Pmm2", "cell": {"a": 3.762, "b": 4.638, "c": 10.724}, "sites": [["Y", "1a", 0, 0, 0], ["Y", "1b", 0, 0.5, 0.2937], ["Y", "1c", 0.5, 0, 0.5245], ["Y", "1d", 0.5, 0.5, 0.788], ["Ni", "1a", 0, 0, 0.732], ["Au", "1b", 0, 0.5, 0.5737], ["Au", "1c", 0.5, 0, 0.2404], ["Au", "1d", 0.5, 0.5, 0.0641]]}}, "notes_on_the_results": {"notes": ["The relaxed crystal is itself among the listed phases, one from Alexandria.", "No lower state came from starting with parallel spins."]}, "run_times": {"relaxation_and_ground_state": ["The learned potential PET-OMat, first guess at the structure, which DFT may not use (8 atoms): 9 s on 4 vCPUs (Intel Xeon).", "Our DFT code, r²SCAN single point, 5 runs (8 atoms): from 11 s (192 k-points, light settings) to 35 s (480 k-points) on 4 vCPUs (AMD EPYC), summing to 1.8 min.", "Our DFT code, r²SCAN relaxation, 2 runs (8 atoms): 12 s (210 k-points, 4 steps) and 20 s (480 k-points, 6 steps) on 16 vCPUs (AMD EPYC).", "Our DFT code, r²SCAN single point with band energies (8 atoms, 252 k-points, bands at 224 k-points): 15 s on 16 vCPUs (AMD EPYC).", "Our DFT code, r²SCAN single point with density of states (8 atoms, 120 k-points, 960-point k-mesh for the density of states): 14 s on 16 vCPUs (AMD EPYC).", "Our DFT code, r²SCAN+SOC single point with density of states (8 atoms, 120 k-points, 960-point k-mesh for the density of states): 35 s on 16 vCPUs (AMD EPYC).", "Together these used 34 vCPU-minutes."]}}